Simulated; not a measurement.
{"formula": "Ga3AlAs4", "space_group": "P-43m", "property": "point defect", "of": {"defect": "interstitial As"}, "method": {"name": "r²SCAN supercell at one k-point, searched from several starting structures in PBEsol, corrected for its size, and set against HSE06's band edges, with the energies of the states that are stable or nearly so from a larger supercell of 96 atoms", "program": "VASP 6.6.1, with our DFT code for the band edges and the permittivity, and pydefect 0.10.1 for the correction", "known_error": "This sort of defect wasn't checked systematically, but donors' levels deeper than 0.1 eV were 0.4 eV from measured ones on average, and anion vacancies' 0.6 eV; formation energies were 0.5 eV off for Schottky and Frenkel pairs, nearly all in halides, and a like calculation of neutral oxygen vacancies was 0.8 eV off; those tests had no larger supercell."}, "notes": ["The remaining notes are on the crystal's structure and ground state.", "The gap in r²SCAN is typically 20 to 30% too narrow, by our tests."], "caution": "Some of these results are doubtful; see the notes after them.", "structure": {"cell": {"a": 5.671}, "sites": [["Ga", "3c", 0, 0.5, 0.5], ["Al", "1a", 0, 0, 0], ["As", "4e", 0.2498, 0.2498, 0.2498]], "relaxed_in": "r²SCAN", "starting_structure": "an ordered model of a disordered alloy, made by putting other elements into a structure from the Materials Project or the Crystallography Open Database and relaxing it with the learned potential PET-OMat"}, "values": {"host_band_gap_eV": 1.66, "stable_charges": [1, 0, -1], "transition_levels": [{"charges": "+1/0", "above_valence_band_eV": 0.9, "below_conduction_band_eV": 0.76}, {"charges": "0/-1", "above_valence_band_eV": 0.92, "below_conduction_band_eV": 0.74}], "formation_energy_with_fermi_level_at_valence_band_top_eV": {"+3": 3.25, "+2": 3.07, "+1": 2.87, "0": 3.77, "-1": 4.7}, "formation_energy_with_fermi_level_in_mid_gap_eV": 3.7, "growth_for_these_energies": {"favours_the_defect": "most", "chemical_potentials_from_elements_at_0_K_eV": {"As": 0.0}, "in_equilibrium_with": ["elemental As"]}, "opposite_growth": {"chemical_potentials_from_elements_at_0_K_eV": {"As": -0.91}, "in_equilibrium_with": ["elemental Ga", "solid AlAs from the Materials Project"], "adds_to_formation_energy_eV": 0.91}, "unpaired_electrons": {"+1": 0, "0": 1, "-1": 0}, "capture_of_a_carrier": {"charge_before": 0, "captures": "hole", "zero_phonon_line_eV": 0.9, "relaxation_energy_eV": 0.77, "mean_phonon_energy_meV": null, "huang_rhys_factor": null, "classical_barrier_to_nonradiative_capture_eV": null, "emission_peak_if_radiative_eV": null, "emission_width_at_300_K_eV": null}}, "ground_state": {"method": "r²SCAN", "program": "our DFT code", "energy_above_hull_meV_per_atom": 3, "magnetic_order": "none"}, "notes_on_the_results": {"notes": ["Charges from +3 to −3 were calculated, in a supercell of 48 atoms whose images lie 9.8 Å apart. There, at one mean-value k-point, away from Γ, VASP relaxed 39 defect structures with PBEsol, and then, with r²SCAN, the best at each charge that the defect held. A relaxation stops, often at its first step in the second functional, once it is predicted to gain under 4 meV more in the first or 8 meV in the second, and that gain is counted. One that runs out of steps may have up to 50 meV left. The size correction (after Kumagai and Oba) uses a static permittivity of 12.6.", "Aligned by the mean electrostatic potential, HSE06's valence-band top lies 0.18 eV below r²SCAN's, and its conduction-band bottom 0.20 eV above r²SCAN's, whose gap is 1.28 eV with the supercell's settings. Unless it is said below, a deep level stays put while those edges move, so its depth changes by that edge's shift.", "With r²SCAN, VASP also relaxed the states that are stable or nearly so in a larger supercell, of 96 atoms whose images lie 13.9 Å apart, and corrected them likewise. That changed their energies by −0.05 eV at +2, +0.08 eV at +1, +0.05 eV at 0 and 0.00 eV at −1. The results include those changes, while the structures, the relaxation that follows a capture and any other state's energy are the first cell's. Counting from the valence-band top, the first cell alone gave (+1/0) at 0.93 eV; (0/−1) at 0.97 eV.", "At a charge of −1, it has 2 Ga at 2.33 to 2.65 Å, 1 Al at 2.47 Å and 1 As at 2.49 Å, and one As atom has moved 1.3 Å away from it. At a charge of 0, with one unpaired electron and 60% of the atoms' spin on two As, it has 2 Ga at 2.37 to 2.58 Å, 1 As at 2.40 Å and 1 Al at 2.59 Å, and one As atom has moved 1.3 Å away from it. At a charge of +1, it has 1 Ga at 2.32 Å and 2 As at 2.43 Å, and one Ga atom has moved 1.0 Å away from it.", "At a charge of +3 it or the atoms near it can rearrange, but the best such structure that was found misses being stable by 0.38 eV where it comes nearest: it has 3 Ga at 2.66 to 2.74 Å, 1 Al at 2.69 Å and 6 As at 2.69 to 3.00 Å.", "These energies put the crystal 3 meV per atom above its competing phases of other formulas, which is within the functional's error, so it is taken as level with them, which narrows the chemical potentials' range or fixes them.", "At a charge of 0 the defect can capture a hole from the valence-band top, which frees 0.90 eV. The atoms then rearrange, by 51.7 amu^½ Å in mass-weighted distance, and give 0.77 eV to phonons, so the emission peaks at 0.13 eV. Of that relaxation, 0.03 eV is the correction for the cell's size, mostly for the ions' polarisation beyond it. The motion and its forces are only those within the cell. An atom moves by 1.5 Å or more, so that distance is too long if a like site lies nearer. By the forces that set off that motion, the phonons' mean energy is 10 meV, and so the Huang–Rhys factor is 75. That makes the band 0.21 eV wide at half its height in the cold, and 0.47 eV at 300 K. The two states' parabolas cross 0.01 eV up, which is the classical barrier to capture without light. Any error in HSE06's gap passes into these energies. One pair of parabolas doesn't describe so long a move, so the phonons' energy, the Huang–Rhys factor and the barrier can't be trusted. By these energies so much of what the capture frees goes to phonons that it would hardly give light, so its peak and width are only for information. In our tests in GaN, this method's emission peaks were 0.15 to 0.9 eV too low.", "With the Fermi level at the valence-band top, the formation energy is 10.26 eV at a charge of −3. By these runs that charge is never stable, and in a larger cell the defect may not keep it.", "The size correction reaches 1.6 eV in the first supercell, so the energy at a charge of +3 is less sure. The charge 0 is stable by only 0.01 eV, which is within this method's error, so it may not be stable at all. Each charge's spin was chosen in PBEsol, at a k-point that splits degenerate levels, so a higher one may be the true one. Only its likeliest places were calculated, so a lower one may have been missed. Only the nearest neighbours are listed, so longer bonds may be left out."]}, "run_times": {"this_property": ["Our DFT code, r²SCAN single point (8 atoms, 54 k-points): 5 s on 4 vCPUs (AMD EPYC).", "Our DFT code, HSE06 single point with band energies (8 atoms, 5×5×5 k-mesh, bands at 1 k-point): 34 s on 16 vCPUs (AMD EPYC).", "Our DFT code, r²SCAN single point with band energies (8 atoms, 5×5×5 k-mesh, bands at 4 k-points): 5 s on 4 vCPUs (AMD EPYC).", "Our DFT code, r²SCAN DFPT Γ-point phonons, permittivity and Born charges with their ground state (8 atoms, 128 k-points, 432-point k-mesh for the density and further k-points of its own for the field's response): 35 s on 16 vCPUs (AMD EPYC).", "pydefect, finite-size charge corrections, 46 runs: 1 to 3 s each on 4 vCPUs, summing to 1.7 min.", "Its runs, timed or not, include those on the perfect crystal, and any on an element, but not those behind its hull of competing phases."]}}